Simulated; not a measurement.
{"formula": "Cu2InAlS4", "space_group": "I-42m", "property": "point defect", "of": {"defect": "Cu vacancy"}, "method": {"name": "HSE06 supercell at one k-point, with the atoms held where r²SCAN left them after a search in PBEsol, and corrected for its size", "program": "VASP 6.6.1, with our DFT code for the band gap and the permittivities, and pydefect 0.10.1 for the correction", "known_error": "This sort of defect wasn't checked systematically, but donors' levels deeper than 0.1 eV were 0.3 eV from measured ones on average, and anion vacancies' 0.5 eV."}, "notes": ["Charges from +1 to −1 were calculated, in a supercell of 48 atoms whose images lie 10.1 Å apart. There, at one mean-value k-point, away from Γ, VASP relaxed six defect structures with PBEsol, and then, with r²SCAN, the best at each charge that the defect held. A relaxation stops, often at its first step in the second functional, once it is predicted to gain under 4 meV more in the first or 8 meV in the second, and that gain is counted. One that runs out of steps may have up to 50 meV left. The size correction (after Kumagai and Oba) uses a static permittivity of 8.7 to 9.8 by axis.", "A shallow level's depth isn't the hybrid's own, since the model takes its mass and permittivity from the study in r²SCAN.", "The remaining notes are on the crystal's structure and ground state.", "r²SCAN puts Cu's and Ag's filled d levels too high, so such a compound's gap is typically 0.6 to 1.1 eV too narrow, and can close."], "caution": "Some of these results are doubtful; see the notes after them.", "values": {"host_band_gap_eV": 1.76, "stable_charges": [0, -1], "transition_levels": [{"charges": "0/-1", "above_valence_band_eV": 0.14, "below_conduction_band_eV": 1.62, "kind": "shallow acceptor"}]}, "structure": {"cell": {"a": 5.416, "c": 10.739}, "sites": [["Cu", "4d", 0, 0.5, 0.25], ["In", "2a", 0, 0, 0], ["Al", "2b", 0, 0, 0.5], ["S", "8i", 0.2325, 0.2325, 0.3689]], "relaxed_in": "r²SCAN", "starting_structure": "a calculated one from the Alexandria database"}, "ground_state": {"method": "r²SCAN", "program": "our DFT code", "energy_above_hull_meV_per_atom": 4, "magnetic_order": "none"}, "notes_on_the_results": {"notes": ["VASP then ran HSE06 on two of the defect's structures and on the perfect cell, with the atoms held. Those are the states that were stable in r²SCAN or might become so, and the hybrid hasn't tested any other charge. The valence-band top is the perfect cell's highest level, moved by r²SCAN's step from its k-point to the true top, and the gap of 1.8 eV is HSE06's by our DFT code.", "As the Fermi level rises through the gap, the defect's charge goes from 0 to −1. (0/−1) is shallow: no deeper state of its hole was found, and a hydrogen-like model with a calculated band mass of 0.89 free-electron masses binds it by roughly 0.14 eV. No positive state was found to be stable in the gap.", "Counting from the valence-band top, the study from r²SCAN's energies, in the same gap, has (0/−1) shallow, about 0.14 eV from the valence-band top by a hydrogen-like model.", "At a charge of −1, its 4 nearest S (at first 2.31 Å away) move about 0.05 Å inwards.", "In HSE06 some of the charge is in a band at a charge of 0, so that state is left out.", "These further numbers aren't settled. A state at a charge of 0 isn't counted, since some of the charge is in a band. If it is counted, then by HSE06's own states, at 0 and −1, (0/−1) lies 0.21 eV above the valence-band top. The energy of so spread a hole depends on the cell. At its one k-point, the perfect crystal's highest filled level lies 0.09 eV below the valence-band top, and the hole gains up to 0.14 eV by exchange with itself."]}, "run_times": {"this_property": ["Our DFT code, r²SCAN single point (8 atoms, 75 k-points): 8 s on 4 vCPUs (AMD EPYC).", "Our DFT code, HSE06 single point with band energies (8 atoms, 5×5×5 k-mesh, bands at 1 k-point): 44 s on 16 vCPUs (AMD EPYC).", "Our DFT code, r²SCAN single point with band energies (8 atoms, 147 k-points, bands at 4 k-points): 9 s on 4 vCPUs (AMD EPYC).", "Our DFT code, r²SCAN DFPT Γ-point phonons, permittivity and Born charges with their ground state (8 atoms, 147 k-points, 9×9×9 k-mesh for the density and further k-points of its own for the field's response): 49 s on 16 vCPUs (AMD EPYC).", "pydefect, finite-size charge corrections, 6 runs: 2 to 3 s each on 4 vCPUs, summing to 13 s.", "Its runs, timed or not, include those on the perfect crystal, and the semilocal search for the defect's structures."]}}